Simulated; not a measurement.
{"formula": "Yb2Pd3Ge5", "space_group": "Ibam", "property": "relaxed structure and formation energy", "method": {"name": "r²SCAN", "program": "dft", "known_error": "On alloys and other crystals with few anions or none in our tests, it missed measured formation enthalpies by 0.05 eV per atom and volumes by 1.5% on average. Its competing phases and elements may have used any of our builds. Put on one zero, their energies agreed within 0.13 meV per atom in nine of ten, but about one magnetic run in fifty ended in another state."}, "notes": ["A learned potential took the relaxation's first steps, and DFT finished it. No distortion of lower symmetry was looked for, except any that an order of spins or orbitals brings, so the crystal may be unstable against one.", "The values with spin–orbit coupling rest on a further run, with no atom moved. All the others leave it out.", "The hull is built from a list of measured and predicted phases of these elements, in the same method. Most of those were relaxed by a learned potential and then loosely by DFT, which in a few left the potential's cell as it was.", "In our tests the cohesive energies of 22 transition metals missed by 0.4 eV per atom on average, and a compound carries its elements' errors in proportion.", "The states at the Fermi level are averaged over about 0.1 eV.", "A label such as Pd1 counts that element's sites, in the structure's order.", "The formation energy is relative to fcc Yb, fcc Pd (ferromagnetic in r²SCAN, unlike the real metal; the moments lower that metal by about 10 meV per Pd atom) and diamond Ge.", "Our list of phases has no other structure of this formula, so none was compared.", "r²SCAN binds trivalent Yb too weakly, by about 0.6 eV for each Yb atom beyond its usual error, and divalent YbCl₂ by 0.4, in our tests against measurement. It also puts Yb's filled 4f levels too high, which narrows the gap of a compound of divalent Yb or closes it."], "caution": "Some of these results are doubtful; see the notes after them.", "values": {"formation_energy_eV_per_atom": -0.662, "energy_above_hull_meV_per_atom": 4, "cohesive_energy_eV_per_atom": 4.24, "band_gap_eV": 0.0, "states_at_fermi_level_per_eV_per_atom": 0.48, "unenhanced_sommerfeld_coefficient_mJ_per_K2_per_mol_of_atoms": 1.13, "density_g_per_cm3": 9.22, "volume_Å3_per_atom": 18.51, "magnetic_order": "none", "formation_energy_with_spin_orbit_eV_per_atom": -0.662, "band_gap_with_spin_orbit_eV": 0.0, "states_at_fermi_level_with_spin_orbit_per_eV_per_atom": 1.03, "dimensions_of_bonding": 3, "is_polar": false, "nearest_neighbours_Å": {"Pd–Ge": 2.41, "Yb–Ge": 3.03}, "neighbours": {"Yb": "10 Ge at 3.03 to 3.35 Å and 3 Pd (1 at 3.17 and 2 at 3.26 Å)", "Pd1": "6 Ge (4 at 2.55 and 2 at 2.65 Å) and 2 Pd at 3.02 Å", "Pd2": "5 Ge (1 at 2.41, 2 at 2.49 and 2 at 2.53 Å) and 3 Yb (1 at 3.17 and 2 at 3.26 Å)", "Ge1": "4 Pd at 2.53 Å, 2 Ge at 3.02 Å and 4 Yb at 3.20 Å", "Ge2": "3 Pd (2 at 2.49 and 1 at 2.65 Å), 2 Ge at 2.63 Å and 4 Yb (2 at 3.30 and 2 at 3.35 Å) [3 more Ge at 3.02 to 3.32 Å]", "Ge3": "3 Pd (1 at 2.41 and 2 at 2.55 Å), 2 Ge at 2.63 Å and 4 Yb (1 at 3.03, 1 at 3.24 and 2 at 3.25 Å)"}, "lowest_mixture_of_other_formulas": [{"formula": "YbPd2Ge2", "space_group": "I4/mmm", "share_of_atoms": 0.667, "formation_energy_eV_per_atom": -0.762, "structure_is_from": "the Materials Project"}, {"formula": "Yb2PdGe3", "space_group": "Fmmm", "share_of_atoms": 0.2, "formation_energy_eV_per_atom": -0.792, "structure_is_by_analogy": true}, {"formula": "Ge", "share_of_atoms": 0.133}], "energy_above_that_mixture_meV_per_atom": 4}, "measured": ["Measured: density 9.23 g/cm³ (U2Co3Si5 type, 298 K, X-ray density, powder XRD Rietveld)."], "structure": {"cell": {"a": 10.273, "b": 11.936, "c": 6.04}, "sites": [["Yb", "8j", 0.229, 0.3687, 0], ["Pd", "4a", 0, 0, 0.25], ["Pd", "8j", 0.1101, 0.6416, 0], ["Ge", "4b", 0.5, 0, 0.25], ["Ge", "8g", 0, 0.2222, 0.25], ["Ge", "8j", 0.1591, 0.104, 0]], "relaxed_in": "r²SCAN", "before_relaxation": {"source": "a calculated one from the Open Quantum Materials Database", "space_group": "Ibam", "cell": {"a": 10.405, "b": 12.166, "c": 6.012}, "sites": [["Yb", "8j", 0.2315, 0.3667, 0], ["Pd", "4a", 0, 0, 0.25], ["Pd", "8j", 0.1113, 0.6414, 0], ["Ge", "4b", 0.5, 0, 0.25], ["Ge", "8g", 0, 0.2222, 0.25], ["Ge", "8j", 0.1595, 0.1031, 0]]}}, "notes_on_the_results": {"notes": ["The relaxed crystal is itself among the listed phases, one built by analogy with a form of Sm₂Pd₃Ge₅.", "No lower state came from starting with parallel or opposed spins.", "Spin–orbit coupling's change in the states at the Fermi level is so large that it may come from a sharp peak in the density of states, and is then unreliable."]}, "run_times": {"relaxation_and_ground_state": ["r²SCAN single point, 2 runs (20 atoms): 45 s (96 k-points, light settings) and 57 s (24 k-points, spin-polarised) on 4 vCPUs (Intel Xeon).", "r²SCAN single point, 9 runs: from 16 s (20 atoms, 96 k-points, spin-polarised, light settings) to 71 s (40 atoms, 48 k-points, spin-polarised, light settings) on 16 vCPUs (Intel Xeon), summing to 5.4 min.", "r²SCAN relaxation (20 atoms, 96 k-points, 5 steps): 35 s on 16 vCPUs (Intel Xeon).", "r²SCAN single point with band energies (20 atoms, 144 k-points, bands at 122 k-points): 69 s on 16 vCPUs (Intel Xeon).", "r²SCAN single point with density of states (20 atoms, 45 k-points, 360-point k-mesh for the density of states): 22 s on 16 vCPUs (Intel Xeon).", "r²SCAN+SOC single point with density of states (20 atoms, 45 k-points, 360-point k-mesh for the density of states): 2.0 min on 16 vCPUs (Intel Xeon).", "Together these used 2.7 vCPU-hours."]}}